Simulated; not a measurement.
{"formula": "Ba3Bi(BO3)3", "space_group": "R-3", "property": "band gap under pressure", "method": {"name": "r²SCAN, from cells of slightly less and more volume with the shape and atoms relaxed, at 0 K", "program": "dft", "known_error": "In our tests of r²SCAN on nine mostly stiff crystals without moments, the gap's dE/d ln V was on average 1.0 eV from the measured one and its dE/dP 7 meV per GPa, though a soft crystal's error per GPa can be many times that."}, "notes": ["The slopes leave out spin–orbit coupling, which can change them.", "The remaining notes are on the crystal's structure and ground state.", "With spin–orbit coupling a gap in r²SCAN is usually too narrow, so it needn't be nearer the real one than the gap without."], "caution": "Some of these results are doubtful; see the notes after them.", "structure": {"cell": {"a": 12.983, "c": 9.657}, "sites": [["Ba", "18f", 0.0394, 0.4667, 0.3074], ["Bi", "3a", 0, 0, 0], ["Bi", "3b", 0, 0, 0.5], ["B", "18f", 0.0576, 0.1968, 0.2381], ["O", "18f", 0.0058, 0.2569, 0.1839], ["O", "18f", 0.0386, 0.879, 0.1554], ["O", "18f", 0.0535, 0.1775, 0.3804]], "relaxed_in": "r²SCAN", "starting_structure": "a guess, made by putting other elements into another crystal's structure, and relaxing or resizing it with learned potentials"}, "values": {"gap_slope_with_pressure_meV_per_GPa": 1.9, "gap_slope_with_log_volume_eV": -0.14, "least_direct_gap_slope_with_log_volume_eV": -0.22, "hydrostatic_bulk_modulus_GPa": 73.0}, "ground_state": {"method": "r²SCAN", "program": "dft", "energy_above_hull_meV_per_atom": 0, "band_gap_eV": 3.82, "band_gap_with_spin_orbit_eV": 3.14, "magnetic_order": "none"}, "notes_on_the_results": {"notes": ["With 2% less and more volume (steps of 0.02 in ln V), and the shape and atoms relaxed, the pressure changes by +1.54 and −1.39 GPa, which is a bulk modulus of 73.0 GPa. Each 1% of volume changes a by 0.42% and c by 0.16%.", "The r²SCAN gap changes by 0 meV when squeezed and by −6 meV when stretched, so dE/d ln V is −0.14 eV and dE/dP is 1.9 meV per GPa. The two sides differ, so that slope is rough.", "The least direct gap changes by +1 meV when squeezed and by −7 meV when stretched, so its dE/d ln V is −0.22 eV and its dE/dP is 3.0 meV per GPa. The two sides differ, so that slope is rough.", "A slope of under 1 eV in the volume is within the method's error, so even its sign is unsure.", "The remaining notes are on the crystal's structure and ground state.", "Without spin–orbit coupling, a wide gap in r²SCAN of an oxide of Bi is typically within about 10% of the measured edge of absorption."]}, "run_times": {"this_property": ["r²SCAN relaxation in a fixed cell, 5 runs (32 atoms, 100 k-points): from 21 s (4 steps) to 35 s (6 steps) on 16 vCPUs (AMD EPYC), summing to 2.1 min.", "r²SCAN single point with band energies, 3 runs (32 atoms, 3×3×3 k-mesh, bands at 30 k-points): 9 to 12 s each on 16 vCPUs (AMD EPYC), summing to 32 s.", "Together these used 42 vCPU-minutes."]}}